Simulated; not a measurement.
{"formula": "RbMgAuSe2", "space_group": "Cmme", "property": "lattice thermal conductivity", "of": {"temperature_K": 600}, "method": {"name": "the phonons' Boltzmann equation with three-phonon, four-phonon and isotope scattering, and wave-like tunnelling between branches, on forces from r²SCAN+rVV10", "program": "The DFT code, phono3py 4.13 and FourPhonon 1.3, with our own scripts for the force constants", "known_error": "In our tests near 300 K, some in PBEsol, crystals that were too anharmonic for this method or had imaginary modes came out at 0.3 to 4 times the measured value."}, "notes": ["The crystal is taken as perfectly ordered, and any mixing of its elements on one kind of site, as in a solid solution, would usually lower the conductivity, and greatly if their masses differ widely.", "Wavevectors q are in the reciprocal axes of the conventional cell. After ≡ comes the shortest equivalent one.", "The values leave out spin–orbit coupling.", "The remaining notes are on the crystal's structure and ground state.", "The gap in r²SCAN+rVV10 is typically 20 to 30% too narrow, by our tests.", "With spin–orbit coupling a gap in r²SCAN+rVV10 is usually too narrow, so it needn't be nearer the real one than the gap without."], "caution": "Some of these results are doubtful; see the notes after them.", "structure": {"cell": {"a": 6.44, "b": 14.193, "c": 6.039}, "sites": [["Rb", "4g", 0, 0.25, 0.2835], ["Mg", "4a", 0.25, 0, 0], ["Au", "4d", 0, 0, 0.5], ["Se", "8m", 0, 0.1158, 0.7975]], "relaxed_in": "r²SCAN+rVV10", "starting_structure": "a calculated one from the Alexandria database"}, "values": {"conductivity_W_per_m_K": null}, "ground_state": {"method": "r²SCAN+rVV10", "program": "dft", "energy_above_hull_meV_per_atom": 0, "magnetic_order": "none"}, "notes_on_the_results": {"notes": ["The conductivity isn't settled, since in displacements as large as thermal motion's at 600 K the cubic forces are 36.9% of the harmonic ones, and we trust force constants of the lattice at rest only up to 30%. The fitted force constants give no imaginary phonon.", "Its phonons' widths are on average 16.2% of their frequencies, counting none as over 100%, where we trust this perturbation theory only up to 8%. Without four-phonon scattering, whose calculated rates are unsure once they are so high, the mean width would be 5.7%. The solution itself came to 0.37 W/(m K), as a mean over directions. That and the figures below may be far off, and count as no values. In our tests, crystals that were too anharmonic mostly came out at 0.4 to 0.9 times their measured conductivities, but CuI at 4 times. The force constants were fitted to the forces in 128 randomly displaced supercells, with Born charges found by perturbation theory with r²SCAN.", "By direction, the solution came to 0.52 W/(m K) along a, 0.27 along b and 0.33 along c.", "The heat capacity is 1.48 MJ/(m³ K). In displacements as large as classical thermal motion's, the cubic forces are 37% of the harmonic ones. The strongest bonds set that figure, which says little of a loosely held atom. Over all the modes, most of which carry little heat, the phonons' widths are on average 16.2% of their frequencies, and would be 5.7% without four-phonon scattering. Four-phonon collisions make 32% of the scattering of those that carry the heat.", "Half of the heat is carried by phonons below 40 cm⁻¹, and nine tenths below 286, in a spectrum that reaches 347 and whose widest gap runs from 161 to 191. Half is carried by free paths of over 1.0 nm, in modes that hold 4.2% of the heat capacity. Half is carried by phonons that are faster than 1.4 km/s, and half by those that live longer than 1.2 ps. These medians follow whichever modes still carry the heat, so more scattering can raise them.", "By frequency, in steps of 50 cm⁻¹ from zero, the shares of the heat are 54, 14, 7, 1, 5, 12 and 7%. By branch, counted from the lowest at each wavevector, the first 6 carry 14, 19, 16, 1, 1 and 1%, and the other 24 together 48%.", "These are the 8 modes with the largest shares of the heat on this mesh of 990 wavevectors, each with its number of equivalent wavevectors, its frequency, speed and lifetime, and their joint share: branch 3 at q = (0, 1/5, 0), ×2, 14 cm⁻¹, 2.8 km/s, 22 ps, 3.6%; branch 2 at q = (1/9, 0, 0), ×2, 8 cm⁻¹, 1.4 km/s, 41 ps, 2.1%; branch 1 at q = (0, 0, 1/11), ×2, 7 cm⁻¹, 1.4 km/s, 48 ps, 2.1%; branch 2 at q = (1/9, 1/5, 0), ×4, 13 cm⁻¹, 1.9 km/s, 13 ps, 2.0%; branch 2 at q = (0, 1/5, 1/11), ×4, 9 cm⁻¹, 1.2 km/s, 25 ps, 1.5%; branch 3 at q = (0, 0, 1/11), ×2, 13 cm⁻¹, 2.5 km/s, 10 ps, 1.5%; branch 3 at q = (1/9, 0, 1/11), ×4, 20 cm⁻¹, 2.4 km/s, 6.2 ps, 1.5%; branch 2 at q = (1/9, 1/5, 1/11), ×8, 15 cm⁻¹, 1.6 km/s, 5.9 ps, 1.1%. The modes nearest Γ also stand for the longer waves that the mesh misses, so their shares, and those of the lowest frequencies, depend on the mesh. The four-phonon rates are sampled at random, so the lifetime and share of a mode that is scattered mostly that way can be far off.", "It would be 46% higher without four-phonon scattering, 1% higher with one isotope of each element, and 1% lower by relaxation times, which treat every collision as resisting the flow. Tunnelling between modes gives 35% of it, or 0.13 W/(m K), which is left out of the shares of the heat above. Our own correction for the longest sound waves, which phono3py's mesh samples poorly, gives 6% of the conductivity. In grains of 100 nm, whose walls scatter every phonon, it is 0.35 W/(m K), or 95% as much. That includes 0.13 W/(m K) of tunnelling, which was calculated again with the walls' scattering added to the modes' widths. Of the heat in those grains, tunnelling aside, half is carried below 48 cm⁻¹ and nine tenths below 292, and the lowest three branches carry 45%. With tunnelling, the conductivity within such a grain is 0.51 W/(m K) along a, 0.25 along b and 0.31 along c. Tunnelling isn't calculated again for the mean values without four-phonon scattering and with one isotope of each element, but is held at 0.13 W/(m K).", "By the fitted force constants, the lowest optical mode at Γ is 35 cm⁻¹, moving the atoms mostly along a, with 66% of its kinetic energy on Rb and 33% on Au; and the lowest mode of the waves that double the cell, at the zone-boundary point q = (1, 0, 0) ≡ (0, 1, 0), is 12 cm⁻¹, moving the atoms mostly along a, with 62% of its kinetic energy on Au and 33% on Se. Under 40 cm⁻¹ the fit can be off by tens of cm⁻¹, and can hide a weak instability. A mode can be low because its atoms are heavy, so these shares needn't show which atom is held most loosely.", "At 600 K its phonons are strongly damped. Heat then also shifts their frequencies, which is left out, and can change the value by a third or more.", "A separate calculation of its harmonic spectrum, by frozen waves, found no imaginary mode at its own wavevectors."]}, "run_times": {"this_property": ["Drawing of randomly displaced supercells: 1 s on 4 vCPUs (AMD EPYC).", "r²SCAN+rVV10 single point, 132 runs: from 6 s (40 atoms, 6 k-points) to 54 s (50 atoms, 2×2×2 k-mesh) on 16 vCPUs, summing to 45 min.", "r²SCAN DFPT permittivity and Born charges with their ground state (10 atoms, 75 k-points, further k-points of its own for the field's response): 36 s on 16 vCPUs (Intel Xeon).", "phono3py and FourPhonon, phonon Boltzmann transport with three-phonon scattering and randomly sampled four-phonon processes, after a fit of force constants to given forces (10 atoms, 990 three-phonon q-points): 3.7 min on 16 vCPUs (Intel Xeon).", "Together these used 13 vCPU-hours."]}}